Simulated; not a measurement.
{"property": "capture of carriers at a defect's level", "host": "β-Ga₂O₃", "formula": "Ga2O3", "space_group": "C2/m", "defect": "Be on a site of Ga next to Ti on a site of Ga", "symbol": "Be_Ga–Ti_Ga", "level": "(+1/0)", "lies_on": "site 1 of Ga's 2 kinds (4 O at a mean 1.84 Å in the crystal) and site 2 of Ga's 2 kinds (6 O at a mean 2.00 Å in the crystal)", "method": "Every value is calculated by DFT, and not measured, in our plane-wave PAW DFT code. Each is under its method's name: the screened hybrid HSE06; DD-r²SCAN, which is r²SCAN with a share of 1/ε∞ = 0.265 of unscreened exact exchange; the middle-range hybrid HISS; or plain r²SCAN, whose gap is too narrow. The cell has 170 sites, on r²SCAN's lattice, with one mean-value k-point and smooth cutoffs centred on 510 eV (HSE06 and HISS) and 540 eV (DD-r²SCAN and r²SCAN). Each charge's start came from a search of many sites, shapes and spins in r²SCAN and HSE06, on an earlier build. HSE06 relaxed those starts. To find two states that a downhill path joins, one charge's structure is then given the other charge and relaxed. Each method relaxed both states at those spins, and followed each along the line through the minima, with closed shells kept unpolarised. Lower electronic states were searched for at both minima's structures, and not at the other points. The points take a looser SCF tolerance than the default, which moved a test's energy by under 0.2 meV. Where the carrier leaves its orbital on the defect, the difference of the two curves is extended as a straight line. Levels have Kumagai and Oba's correction (Phys. Rev. B 89, 195205), and count from that method's own band edges. The ions beyond the cell are added, as a second vibration that a point charge displaces, to the relaxation energies, Huang–Rhys factors, light, barriers and cross-sections. Cross-sections follow Alkauskas, Yan and Van de Walle (Phys. Rev. B 90, 075202), on each method's anharmonic curves. All take HSE06's electron–phonon coupling with the bands within 26 meV of the edge, uncorrected for the cell's charge, and a point charge's Sommerfeld factor at HSE06's harmonic mean mass. That analysis is by our own code. There is no spin–orbit coupling, dispersion term, vibrational entropy or narrowing of the gap by vibrations.", "lab_check": {"result": "This kind missed most of the marks that were set before it was compared with measurements. Only its levels passed. The figures are HSE06's, mostly for Si, Ge and GaN, and no gate oxide or silicon nitride was checked.", "levels": "Passed in HSE06 and DD-r²SCAN, and missed in the other two. 55 of 57 were found, and missed by 0.13 eV on average (10% of the gap), and by up to 0.67. DD-r²SCAN's missed by 0.13, HISS's by 0.18 and r²SCAN's by 0.28. Differences within a host missed by 0.14 eV, which is 90% of their mean size, though those over 0.2 eV had the right sign in 93% of pairs. The only three in oxides (Ga₂O₃ and ZnO) were all about 0.4 eV too shallow (34 to 71% of their depth). HSE06's gaps of GaN and AlN are 8% too narrow, and the other hybrids' 5 to 16% too wide. Oxides' gaps may be further off.", "relaxation_energies": "Missed. 20 were too large by 0.17 eV on average (53% of the measured mean), as an offset and not a factor, and the other hybrids' were larger still. In GaN about 0.07 eV of that comes from how the measured ones are defined. Changes within a host were good to 28%, and those over 0.1 eV had the right sign in 96% of pairs. Ten phonon energies were 37% too low, largely as they leave out the ions beyond the cell.", "light": "Missed. All 16 energies were too low, by 0.45 eV on average (17%; DD-r²SCAN's missed by 12% and HISS's by 11%) and by up to 1.3 in ZnO, though changes over 0.2 eV within a host all had the right sign. Ten widths in GaN were within 11% on average, but their order was unreliable.", "cross_sections": "Missed badly. 30 of 44 got a value. The 16 that release under three times their relaxation energy were off by a median factor of 10, and by up to 10⁵. The other 14 were off by a median factor of about 6,000, and by up to 10¹⁰ or more, nearly all too low, as were all 7 at attractive centres.", "barriers": "Missed. The cross-sections' own had a value for only 11, which missed by 0.02 eV on average, or as much as their size. Of the 16 classical barriers on the curves, 8 were under 0.1 eV, and the rest were 0.12 to 2.3 eV. So a high barrier or a small cross-section here doesn't show that the real capture is slow."}, "known_error": "A random sample, of 69 levels of 25 defects, was repeated in HSE06 in a cell about twice as large, at one k-point. In gaps over 2 eV the levels moved by 0.3% of the gap on average, the relaxation energies by 1.5% of their mean and the barriers by 5% of theirs. In narrower gaps those were 1.3%, 7% and 27%, the last mostly in a few cases. Cross-sections typically moved under twofold, but at worst by over 10⁵ (in Ge). By the later, fuller set of those repeats, about one in nine distances between the minima, and one in seven Huang–Rhys factors, moved by 10% or more. Searching 26 crossings in all coordinates changed their barriers by about 20% of their mean, and lowered 5 by over 0.1 eV. In a small cell, VASP's HSE06 repeated 172 sums of the two relaxation energies to 0.3% of their mean in the wider gaps, and to 0.5% in the narrower. In one more it ended in another electronic state, and was 55% higher. A barrier that rests on an extended curve is rough. Searching 61 defects again, with three times the random moves, found a lower state at 7 of their 183 stable charges (4%).", "definitions": "Q is the mass-weighted distance along the straight line from the higher charge's minimum (x = 0) to the lower's (x = 1). A charge's relaxation energy is its energy at the other's structure above its own minimum. Its phonon energy is from the cell's curvature along Q about that minimum, and its Huang–Rhys factor counts the phonons in its relaxation. A barrier on the curves is the least classical energy at which the two states meet, with the carrier at its band's edge. Tunnelling or a crossing off the line can make a real activation energy far lower, and a repulsive centre's field adds to it. Marcus's is (released − λ)²/4λ, for the mean relaxation energy λ, where the two are within twofold. A capture is inverted if it releases more than the final charge's relaxation energy. Light's energies are vertical ones, between the level and that band's edge. They're given where they lie in the gap and both charges keep the carrier on the defect, and don't show that it glows. A width is at half height, for a Gaussian. It takes one vibration along the line for all those in the cell, and so is narrower than they would give wherever soft and stiff ones both take part. A cross-section is for direct capture by many phonons alone, into one final structure, and is the coefficient over √(3kT/m), with the density-of-states mass. It leaves out capture through excited or hydrogen-like states, other vibrations, Auger capture and light, so a real one can be far larger. The carrier is taken to be in its band, though many oxides trap holes by themselves. A host's atom between the sites, with an empty site beside it, has sometimes just swung aside by about 1 Å, with its bonds whole. A small v is a vacancy.", "notes_with_values_in_HSE06_unless_they_name_another_method": ["In this host HSE06 traps a hole with no defect, about 0.24 eV from its band's edge. So a defect binds one only by as much as its level is deeper than that.", "Some of these results are doubtful; see the notes after them."], "band_gap_eV": {"HSE06": 4.21, "DD-r²SCAN": 5.54, "HISS": 5.39, "r²SCAN": 3.02}, "level_above_valence_band_eV": {"HSE06": 0.77, "DD-r²SCAN": 1.56, "HISS": 1.41, "r²SCAN": 0.0}, "distance_between_the_minima_u½Å": {"HSE06": 2.76, "DD-r²SCAN": 3.02, "HISS": 3.05, "r²SCAN": 2.07}, "longest_move_of_an_atom_Å": {"HSE06": 0.57, "DD-r²SCAN": 0.65, "HISS": 0.63, "r²SCAN": 0.43}, "part_of_each_relaxation_energy_from_ions_beyond_the_cell_eV": 0.3, "states": [{"charge": 1, "net_spin_μB": 1, "structure_in_HSE06": "One Be lies on a 4-fold site of Ga, with 4 O at 1.59 to 1.93 Å. One Ti lies on a 6-fold site of Ga, with 6 O at 1.87 to 2.10 Å. Those two atoms are 3.24 Å apart.", "relaxation_is_a_rough_one_from_an_extended_curve_in": "HSE06, DD-r²SCAN and r²SCAN", "relaxation_energy_eV": {"HSE06": 1.55, "DD-r²SCAN": 1.76, "HISS": 1.75, "r²SCAN": 1.0}, "phonon_energy_meV": {"HSE06": 51, "DD-r²SCAN": 52, "HISS": 52, "r²SCAN": 44}, "Huang_Rhys_factor": {"HSE06": 28.0, "DD-r²SCAN": 32.0, "HISS": 32.0, "r²SCAN": 20.0}}, {"charge": 0, "net_spin_μB": 0, "structure_in_HSE06": "One Be lies 0.44 Å from a 4-fold site of Ga, with 3 O at 1.58 Å. One Ti lies on a 6-fold site of Ga, with 6 O at 1.85 to 2.14 Å. Those two atoms are 3.54 Å apart.", "relaxation_energy_eV": {"HSE06": 1.66, "DD-r²SCAN": 1.85, "HISS": 1.9, "r²SCAN": 1.16}, "phonon_energy_meV": {"HSE06": 46, "DD-r²SCAN": 49, "HISS": 48, "r²SCAN": 44}, "Huang_Rhys_factor": {"HSE06": 33.0, "DD-r²SCAN": 36.0, "HISS": 37.0, "r²SCAN": 23.0}}], "electron_capture": {"reaction": "Be_Ga–Ti_Ga(+1) + e⁻ → Be_Ga–Ti_Ga(0)", "centre": "attractive", "energy_released_eV": {"HSE06": 3.44, "DD-r²SCAN": 3.98, "HISS": 3.98, "r²SCAN": 3.02}, "Marcus's_barrier_eV": {"HSE06": 0.52, "DD-r²SCAN": 0.66, "HISS": 0.64, "r²SCAN": 0.87}, "emitted_light_eV": {"HSE06": 1.78, "DD-r²SCAN": 2.13, "HISS": 2.08, "r²SCAN": 1.86}, "its_width_at_0_K_eV": {"HSE06": 0.59, "DD-r²SCAN": 0.58, "HISS": 0.59, "r²SCAN": 0.58}, "doubts_on_the_cross_section": "An attractive centre often captures much faster through its hydrogen-like states.", "direct_multiphonon_cross_section_at_300_K_cm²": {"HSE06": 1.6e-22, "DD-r²SCAN": "under 1e-24", "HISS": 1.4e-24, "r²SCAN": 4.2e-23}, "in_HSE06": {"coupling_eV_per_u½Å": 0.018, "coupling_taken_at": "Be_Ga–Ti_Ga(+1)", "Sommerfeld_factor_at_300_K": 7.7, "coefficient_at_300_K_cm³_per_s": 3.6e-15, "cross_section_cm²": {"150 K": 8.6e-23, "450 K": 6e-22}, "its_activation_energy_near_300_K_eV": 0.06}}, "hole_capture": {"reaction": "Be_Ga–Ti_Ga(0) + h⁺ → Be_Ga–Ti_Ga(+1)", "centre": "neutral", "energy_released_eV": {"HSE06": 0.77, "DD-r²SCAN": 1.56, "HISS": 1.41, "r²SCAN": 0.0}, "barrier_rests_on_an_extended_curve_in": "HSE06, DD-r²SCAN, HISS and r²SCAN", "barrier_on_the_curves_eV": {"DD-r²SCAN": 0.01, "HISS": 0.04}, "Marcus's_barrier_eV": {"HSE06": 0.11, "DD-r²SCAN": 0.01, "HISS": 0.02, "r²SCAN": 0.27}, "absorbed_light_that_frees_the_carrier_eV": {"HSE06": 2.43, "DD-r²SCAN": 3.41, "HISS": 3.31, "r²SCAN": 1.16}, "doubts_on_the_cross_section": "A value over 1.1e-14 cm² passes what s-wave scattering allows at 300 K, so it only shows that the capture is very fast.", "direct_multiphonon_cross_section_at_300_K_cm²": {"HSE06": 6.3e-16, "DD-r²SCAN": 5.1e-14, "HISS": 1.5e-14, "r²SCAN": 1.4e-18}, "its_range_among_the_hybrids_in_decades": 1.9, "in_HSE06": {"coupling_eV_per_u½Å": 0.043, "coupling_taken_at": "Be_Ga–Ti_Ga(+1)", "Sommerfeld_factor_at_300_K": 1.0, "coefficient_at_300_K_cm³_per_s": 3.8e-09, "cross_section_cm²": {"150 K": 2.1e-16, "450 K": 1.3e-15}, "its_activation_energy_near_300_K_eV": 0.05}}, "agreement_between_methods": {"the_level_lies": {"in the gap's lower half": "HSE06, DD-r²SCAN, HISS and r²SCAN"}, "the_lower_barrier_on_the_curves_is": {"the hole's": "HSE06, DD-r²SCAN, HISS and r²SCAN"}, "the_electron's_capture_is": {"inverted": "HSE06, DD-r²SCAN, HISS and r²SCAN"}, "the_hole's_capture_is": {"not inverted": "HSE06, DD-r²SCAN, HISS and r²SCAN"}, "range_of_λ_among_the_hybrids_as_percent_of_its_mean": 12}, "atoms_in_HSE06": {"orbital_that_takes_the_carrier": "By Löwdin's projections at x = 0.4 and one k-point, which can make like atoms differ, it has 78% on O6 (mostly p), and 2% on the half of the atoms that is furthest from the defect.", "bonds_and_near_distances_that_change_most_Å_from_+1_to_0": ["O3–Be1 1.683 → 2.360", "O6–Be1 1.929 → 1.578", "Ga2–O6 2.098 → 1.924", "O6–Ga1 2.097 → 1.923", "Ga2–O11 2.016 → 2.137", "Ga1–O10 2.017 → 2.136"], "columns": "atom | place at x = 0, in Å from the defect's middle | move to x = 1, in Å | moments at x = 0 and 1, in μB | Bader charges likewise", "nearest_atoms": ["Be1 | 1.61 0.00 -0.15 | 0.24 0.00 -0.52 | 0.01 0.00 | 1.76 1.75", "Ti1 | -1.61 0.00 0.15 | 0.03 0.00 0.01 | 0.00 0.00 | 2.46 2.44", "O1 | 2.44 -1.36 -0.11 | 0.04 -0.01 -0.06 | 0.02 0.00 | -1.44 -1.46", "O2 | 2.44 1.36 -0.10 | 0.04 0.01 -0.07 | 0.02 0.00 | -1.44 -1.46", "O3 | 0.23 0.00 0.81 | -0.13 0.00 0.10 | 0.00 0.00 | -1.43 -1.28", "O7 | -3.58 0.00 -0.12 | -0.02 0.00 0.01 | 0.00 0.00 | -1.31 -1.33", "O8 | -1.87 1.49 1.60 | -0.03 0.04 0.01 | 0.00 0.00 | -1.35 -1.36", "O9 | -1.87 -1.49 1.60 | -0.03 -0.04 0.01 | 0.00 0.00 | -1.35 -1.36", "Ga1 | 1.43 1.57 -3.38 | -0.01 -0.08 0.10 | 0.01 0.00 | 2.05 2.04", "Ga2 | 1.43 -1.57 -3.38 | -0.02 0.08 0.10 | 0.01 0.00 | 2.05 2.04", "O10 | 1.56 3.04 -4.76 | 0.00 0.00 0.02 | 0.00 0.00 | -1.35 -1.34", "O11 | 1.56 -3.04 -4.76 | 0.00 0.00 0.01 | 0.00 0.00 | -1.35 -1.34"]}, "curves_in_HSE06": {"columns": "x | Q in u½Å | the cell's energy in eV above its own minimum, of Be_Ga–Ti_Ga(+1) | of Be_Ga–Ti_Ga(0). Brackets mark a point that the curve leaves out, as one charge's electrons are changing their state there or before it, and a dash one that wasn't obtained.", "points": ["-0.72 | -2.00 | 2.670 | 5.809", "-0.58 | -1.61 | 1.462 | 4.285", "-0.42 | -1.17 | 0.648 | 3.098", "-0.28 | -0.78 | 0.242 | 2.336", "0.00 | 0.00 | 0.000 | 1.364", "0.20 | 0.55 | 0.078 | 0.899", "0.40 | 1.10 | 0.265 | 0.539", "0.60 | 1.66 | 0.514 | 0.260", "0.80 | 2.21 | (0.747) | 0.071", "1.00 | 2.76 | (0.846) | 0.000", "1.29 | 3.55 | (1.047) | 0.180", "1.52 | 4.18 | – | 0.625", "1.75 | 4.83 | – | 1.415", "2.00 | 5.51 | – | 2.603"]}, "host_crystal": {"primitive_cell_Å": ["0.0000 3.0398 0.0000", "-1.3888 0.0000 5.6410", "6.1283 -1.5199 0.0022"], "supercell_matrix": [[-2, -2, -1], [-4, 1, 0], [1, -1, -2]], "nearest_image_Å": 12.6, "means_over_directions_in_r²SCAN": {"optical_permittivity": 3.78, "static_permittivity": 11.0, "mean_longitudinal_optical_phonon_meV": 80}, "masses_of_one_band_and_valley_in_HSE06": {"electron": {"density_of_states": 0.27, "harmonic_mean": 0.27}, "hole": {"density_of_states": 3.7, "harmonic_mean": 3.6}}}, "notes_on_the_results": {"notes_with_values_in_HSE06_unless_they_name_another_method": ["This Be_Ga–Ti_Ga(0) lies 0.10 eV above the lowest that was found at that charge, and so is metastable. The level between the two charges' lowest states is at 0.67 eV from the valence band's edge.", "In DD-r²SCAN and HISS an atom moves by over 0.6 Å, so one straight vibration describes the change only roughly.", "In HISS the carrier changes its orbital on the defect between the minima. The curves keep to one orbital, so barriers beyond that change are less sure."]}, "run_times": ["HSE06 relaxation and search for lower electronic states in our DFT code, 4 runs (170 atoms): 24 to 56 s each on one H100.", "HSE06 in our DFT code: both charges' relaxations, the points of both curves, and the searches for lower electronic states (170 atoms): 222 s on one H100.", "HSE06 relaxation of the perfect supercell, and band edges in the primitive cell, in our DFT code (170 atoms): 19 s on one H200.", "HSE06 electron–phonon couplings with the band edges in our DFT code (170 atoms): 117 s on one H100.", "DD-r²SCAN in our DFT code: both charges' relaxations, the points of both curves, and the searches for lower electronic states (170 atoms): 343 s on one H100.", "DD-r²SCAN relaxation of the perfect supercell, and band edges in the primitive cell, in our DFT code (170 atoms): 17 s on one H200.", "HISS in our DFT code: both charges' relaxations, the points of both curves, and the searches for lower electronic states (170 atoms): 348 s on one H100.", "HISS relaxation of the perfect supercell, and band edges in the primitive cell, in our DFT code (170 atoms): 51 s on one H200.", "r²SCAN in our DFT code: both charges' relaxations, the points of both curves, and the searches for lower electronic states (170 atoms): 1,131 s on 32 vCPUs (AMD EPYC 9755).", "r²SCAN relaxation of the perfect supercell, and band edges in the primitive cell, in our DFT code (170 atoms): 20 s on 32 vCPUs (AMD EPYC)."]}